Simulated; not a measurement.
{"material": "amorphous Ga₂O₃ on monolayer WSe₂", "family": "amorphous insulators on monolayer channels", "design": {"channel": "WSe2", "host": "Ga", "guest": null, "share": 0.5, "nitrogen": 0}, "what": "one periodic stack of amorphous Ga₂O₃ and monolayer WSe₂, with two interfaces", "formula": "Ga58W12H8O91Se24", "method": "A stack is periodic, with one perfect trigonal prismatic sheet of 12 formula units between the two faces of a film of the insulator. The film was melted and quenched alone by the learned potential PET-MAD, with every mass set to 25 u, and four hydrogens on each face, which extra anions balance (two H₂O in an oxide). Restraints kept it within 21 Å, the anions apart, and each hydrogen on an anion near its face. That potential, with D3's dispersion, laid the sheet on the film and set the stack's height. Then r²SCAN+rVV10 relaxed its atoms for up to about eight steps at Γ, and r²SCAN at one other k-point lined up the sheet and the film's middle by the potentials at their atoms. The insulator's edges are medians over 6 cells of the glass alone, which PET-MAD quenched and r²SCAN relaxed. They are from PBE0 with 1/ε∞ of exact exchange, in one snapshot of PET-MAD's zero-point and 300 K vibrations. The sheet is cut from the 2H crystal, as r²SCAN+rVV10 relaxes that. Its edges are the free sheet's in HSE06, each moved as spin–orbit coupling moves r²SCAN's. The code is our DFT code, but for the crystal, the spin–orbit shifts and the glass's ε∞, which are VASP's.", "check_against_measurements": {"summary": "This method failed its check, against 20 barriers for holes by photoemission on MoS₂ and WS₂ of one or more layers. A change of insulator was 1.31 eV off (root mean square), where 0.5 was allowed and predicting no change gives 1.28. The values were 1.0 eV off, and the worst, one each of TiO₂ and ZnO, 2.5 eV. Three changes of channel on silica were 0.95 eV off, against 0.57. Six conduction edges by internal photoemission were from 0.4 eV too low to 1.4 eV too high. These figures are from before hydrogen was tethered to the anions in the melt. The channel's gap, which the barrier for electrons subtracts, is unchecked, as are the density, the permittivity and the bonds.", "properties": {}}, "caveats": ["The barriers rest on the dipoles of the film's faces, which the potential and the assumed amount of hydrogen set, and the standard errors leave that out. The potential feels no long-range field, and nothing keeps a film unpolarised. So a stack's barriers are for the film's middle, between faces whose own can differ by 2 eV. An insulator that is grown on a sheet may meet it quite differently, and its screening of the sheet's gap isn't included.", "A stack has a gap if r²SCAN gives it over 0.3 eV at its one k-point. The others are averaged in, and the mean is unsound if they are the majority.", "By our own rule, a cell is partly crystallised if its cations' strongest Bragg peak is over half a perfect crystal's. Glassy ones have 0.15 to 0.4 of it, and some lie between.", "The hybrid's gaps of these glasses can miss those of real films by about 2 eV either way. Silica's is 9.9 eV against a measured 8.9 (Afanas'ev and Stesmans, 2000).", "The quick quench leaves defects in some films, such as molecules of water, or silicon with under four anions."], "this_stack": {"electron_barrier_ev": -0.769, "hole_barrier_ev": 3.692, "r2scan_gap_at_one_k_point_ev": 1.204}, "mean_of_all_stacks": {"electron_barrier_ev": -0.771, "hole_barrier_ev": 3.694, "percent_with_a_gap": 100.0}, "partly_crystallised": false, "strongest_bragg_peak_of_the_cations": 0.221, "closest_pair_across_without_hydrogen": {"atoms": "Se–O", "angstrom": 2.99}, "hydrogens_on_no_anion": 0, "oxygens_with_two_or_more_hydrogens": 1, "quench_ps": 15.0, "structure_from_learned_potential": {"lattice_angstrom": [[11.424, 0.0, 0.0], [-5.712, 9.894, 0.0], [0.0, 0.0, 26.747]], "sites_fractional": [["W", 0.1599, 0.6532, 0.0564], ["Se", 0.8281, 0.3216, 0.9956], ["Se", 0.829, 0.321, 0.1203], ["W", 0.3284, 0.9878, 0.0564], ["Se", 0.993, 0.6536, 0.9949], ["Se", 0.9958, 0.6567, 0.119], ["W", 0.162, 0.1557, 0.0568], ["Se", 0.8269, 0.8206, 0.9953], ["Se", 0.8294, 0.8225, 0.1198], ["W", 0.3281, 0.4878, 0.0574], ["Se", 0.9946, 0.1546, 0.9949], ["Se", 0.9955, 0.1547, 0.1195], ["W", 0.495, 0.8211, 0.0571], ["Se", 0.1617, 0.4867, 0.9948], ["Se", 0.1613, 0.4883, 0.1192], ["W", 0.4957, 0.321, 0.0583], ["Se", 0.1618, 0.9884, 0.9946], ["Se", 0.1624, 0.9893, 0.118], ["W", 0.6619, 0.6543, 0.0582], ["Se", 0.3308, 0.3226, 0.9955], ["Se", 0.3274, 0.3209, 0.1197], ["W", 0.8279, 0.9884, 0.0574], ["Se", 0.4959, 0.6539, 0.9956], ["Se", 0.4945, 0.6549, 0.1198], ["W", 0.662, 0.1545, 0.0578], ["Se", 0.3283, 0.8205, 0.9945], ["Se", 0.3257, 0.8193, 0.1179], ["W", 0.8287, 0.4877, 0.0583], ["Se", 0.4964, 0.1558, 0.9952], ["Se", 0.4935, 0.1522, 0.1195], ["W", 0.9946, 0.8217, 0.0569], ["Se", 0.6625, 0.4868, 0.9971], ["Se", 0.662, 0.488, 0.1208], ["W", 0.9949, 0.321, 0.0574], ["Se", 0.6616, 0.9883, 0.9951], ["Se", 0.6608, 0.9871, 0.1198], ["O", 0.9446, 0.3802, 0.6767], ["O", 0.1942, 0.5738, 0.6178], ["Ga", 0.6268, 0.6717, 0.6606], ["Ga", 0.2245, 0.9651, 0.3358], ["O", 0.8924, 0.5539, 0.7526], ["O", 0.5603, 0.2087, 0.34], ["Ga", 0.2141, 0.795, 0.2379], ["Ga", 0.4938, 0.2652, 0.7474], ["Ga", 0.3365, 0.4421, 0.7616], ["Ga", 0.6778, 0.7838, 0.5517], ["Ga", 0.1159, 0.6539, 0.5575], ["O", 0.0756, 0.7348, 0.398], ["O", 0.6483, 0.151, 0.4239], ["Ga", 0.1671, 0.6812, 0.3544], ["O", 0.4346, 0.4204, 0.4072], ["O", 0.8634, 0.8933, 0.5296], ["O", 0.1673, 0.8817, 0.7484], ["O", 0.0783, 0.5197, 0.3234], ["O", 0.4183, 0.3682, 0.7186], ["O", 0.9625, 0.0312, 0.6313], ["O", 0.6634, 0.9324, 0.7942], ["Ga", 0.3736, 0.7183, 0.6192], ["O", 0.2091, 0.1538, 0.8895], ["Ga", 0.2431, 0.0866, 0.4474], ["O", 0.7296, 0.9722, 0.5983], ["O", 0.854, 0.2813, 0.3539], ["O", 0.1036, 0.6212, 0.2197], ["Ga", 0.5403, 0.4409, 0.5497], ["Ga", 0.4852, 0.1077, 0.3974], ["Ga", 0.7602, 0.5614, 0.2874], ["O", 0.2301, 0.8148, 0.3065], ["O", 0.1577, 0.62, 0.7252], ["Ga", 0.0947, 0.204, 0.7275], ["O", 0.1341, 0.3977, 0.5063], ["O", 0.6405, 0.8657, 0.4862], ["O", 0.6192, 0.6509, 0.4174], ["O", 0.8876, 0.2164, 0.5695], ["Ga", 0.1108, 0.1219, 0.3155], ["O", 0.3793, 0.6158, 0.4769], ["O", 0.8423, 0.5276, 0.6305], ["O", 0.9149, 0.0871, 0.7274], ["O", 0.4976, 0.7581, 0.5672], ["Ga", 0.0501, 0.6999, 0.729], ["O", 0.3213, 0.9584, 0.39], ["O", 0.7032, 0.2721, 0.6129], ["O", 0.2165, 0.9992, 0.6251], ["O", 0.6996, 0.9627, 0.3966], ["Ga", 0.6908, 0.0457, 0.4644], ["O", 0.2124, 0.1185, 0.3784], ["O", 0.3848, 0.1306, 0.5472], ["Ga", 0.912, 0.0574, 0.5661], ["Ga", 0.1531, 0.1238, 0.6169], ["O", 0.1211, 0.8918, 0.2256], ["Ga", 0.9652, 0.8672, 0.2639], ["Ga", 0.131, 0.4895, 0.6767], ["O", 0.1471, 0.9182, 0.4758], ["O", 0.7083, 0.0854, 0.2883], ["Ga", 0.5173, 0.0057, 0.6817], ["O", 0.8826, 0.1451, 0.4712], ["Ga", 0.3401, 0.9826, 0.5836], ["O", 0.0346, 0.8917, 0.3313], ["O", 0.5746, 0.4433, 0.3086], ["O", 0.9059, 0.9043, 0.4243], ["O", 0.1578, 0.6566, 0.4906], ["Ga", 0.5288, 0.1904, 0.5067], ["Ga", 0.2761, 0.2341, 0.8311], ["O", 0.6974, 0.8217, 0.7009], ["O", 0.3569, 0.1539, 0.7962], ["O", 0.1757, 0.2761, 0.7874], ["O", 0.7459, 0.7268, 0.608], ["Ga", 0.7912, 0.4996, 0.4762], ["O", 0.4117, 0.8152, 0.6823], ["Ga", 0.2552, 0.3138, 0.3927], ["O", 0.9975, 0.0402, 0.2626], ["Ga", 0.4449, 0.7857, 0.5043], ["Ga", 0.059, 0.3502, 0.341], ["Ga", 0.7173, 0.8284, 0.4286], ["O", 0.998, 0.3228, 0.267], ["O", 0.4455, 0.5943, 0.6491], ["Ga", 0.1488, 0.9546, 0.6894], ["Ga", 0.2111, 0.2987, 0.5287], ["Ga", 0.9839, 0.0981, 0.4302], ["O", 0.97, 0.4765, 0.5548], ["O", 0.1461, 0.3974, 0.405], ["O", 0.6312, 0.5694, 0.8983], ["O", 0.835, 0.7012, 0.245], ["O", 0.431, 0.1795, 0.4486], ["Ga", 0.4822, 0.5389, 0.4651], ["Ga", 0.6657, 0.404, 0.6478], ["O", 0.249, 0.3095, 0.6066], ["O", 0.6173, 0.4046, 0.7949], ["O", 0.613, 0.611, 0.5202], ["Ga", 0.6231, 0.7738, 0.7658], ["Ga", 0.9977, 0.4868, 0.2608], ["O", 0.5643, 0.2269, 0.2433], ["O", 0.7913, 0.6421, 0.351], ["Ga", 0.7696, 0.0877, 0.7597], ["O", 0.2715, 0.6858, 0.4052], ["O", 0.882, 0.3996, 0.4634], ["Ga", 0.2021, 0.5397, 0.453], ["Ga", 0.2337, 0.8113, 0.4461], ["O", 0.1742, 0.1257, 0.6927], ["O", 0.6967, 0.0652, 0.6935], ["Ga", 0.7265, 0.55, 0.7524], ["Ga", 0.9752, 0.826, 0.5069], ["Ga", 0.4644, 0.2559, 0.2948], ["Ga", 0.8334, 0.3676, 0.7319], ["O", 0.6836, 0.6619, 0.792], ["Ga", 0.8053, 0.9907, 0.6673], ["O", 0.6386, 0.1152, 0.5192], ["O", 0.8139, 0.254, 0.7813], ["Ga", 0.7893, 0.0841, 0.3459], ["O", 0.0956, 0.1227, 0.5489], ["O", 0.5218, 0.4016, 0.6162], ["Ga", 0.5767, 0.5125, 0.8363], ["Ga", 0.6795, 0.1085, 0.5861], ["O", 0.3894, 0.9196, 0.2208], ["O", 0.4411, 0.0811, 0.7222], ["O", 0.0075, 0.746, 0.5634], ["Ga", 0.9374, 0.7689, 0.3896], ["O", 0.6784, 0.5612, 0.6898], ["Ga", 0.7044, 0.2421, 0.2918], ["O", 0.163, 0.1974, 0.4558], ["Ga", 0.3758, 0.4073, 0.6535], ["O", 0.406, 0.9055, 0.4774], ["O", 0.5321, 0.0694, 0.828], ["Ga", 0.8844, 0.39, 0.611], ["O", 0.2045, 0.3923, 0.7036], ["O", 0.2818, 0.8004, 0.5796], ["O", 0.8745, 0.6798, 0.4645], ["O", 0.3518, 0.8351, 0.7951], ["O", 0.5032, 0.0189, 0.6147], ["O", 0.6478, 0.3821, 0.5181], ["O", 0.9695, 0.133, 0.3615], ["O", 0.2013, 0.3101, 0.3246], ["O", 0.2889, 0.115, 0.289], ["Ga", 0.3493, 0.9876, 0.7813], ["O", 0.9982, 0.7793, 0.6775], ["O", 0.7014, 0.4285, 0.4134], ["O", 0.8141, 0.4307, 0.2746], ["O", 0.3948, 0.4257, 0.8276], ["O", 0.3894, 0.3828, 0.5102], ["O", 0.4305, 0.6367, 0.7593], ["Ga", 0.9501, 0.3265, 0.5116], ["O", 0.6611, 0.3286, 0.7098], ["Ga", 0.897, 0.7056, 0.6188], ["Ga", 0.6151, 0.5084, 0.378], ["Ga", 0.3401, 0.7313, 0.7438], ["Ga", 0.7821, 0.3238, 0.4062], ["H", 0.4488, 0.9136, 0.245], ["H", 0.1867, 0.9872, 0.2302], ["H", 0.9634, 0.2406, 0.2478], ["H", 0.5087, 0.1335, 0.2319], ["H", 0.5586, 0.0004, 0.8232], ["H", 0.7235, 0.6418, 0.8987], ["H", 0.6134, 0.1562, 0.823], ["H", 0.156, 0.188, 0.905]]}, "structure_after_r2scan": {"lattice_angstrom": [[11.424, 0.0, 0.0], [-5.712, 9.894, 0.0], [0.0, 0.0, 26.747]], "sites_fractional": [["W", 0.0578, 0.6222, 0.0572], ["Se", 0.7248, 0.29, 0.9947], ["Se", 0.726, 0.2893, 0.1196], ["W", 0.2253, 0.9575, 0.0571], ["Se", 0.8915, 0.6219, 0.9948], ["Se", 0.8923, 0.6228, 0.1201], ["W", 0.0577, 0.1226, 0.0571], ["Se", 0.7245, 0.7875, 0.9948], ["Se", 0.7256, 0.79, 0.1195], ["W", 0.2252, 0.4571, 0.0577], ["Se", 0.8926, 0.1233, 0.994], ["Se", 0.8914, 0.1226, 0.1194], ["W", 0.3933, 0.7902, 0.057], ["Se", 0.0591, 0.4565, 0.9947], ["Se", 0.0573, 0.4555, 0.1195], ["W", 0.3917, 0.2885, 0.0584], ["Se", 0.0581, 0.9559, 0.9946], ["Se", 0.0573, 0.9564, 0.1193], ["W", 0.5577, 0.6219, 0.0577], ["Se", 0.2262, 0.2907, 0.9959], ["Se", 0.2238, 0.2891, 0.1201], ["W", 0.7263, 0.9564, 0.0564], ["Se", 0.3921, 0.6226, 0.9949], ["Se", 0.3918, 0.6237, 0.1202], ["W", 0.5586, 0.1226, 0.0573], ["Se", 0.2254, 0.79, 0.9949], ["Se", 0.2256, 0.7903, 0.1184], ["W", 0.7252, 0.4564, 0.0576], ["Se", 0.3923, 0.1237, 0.995], ["Se", 0.392, 0.1218, 0.1204], ["W", 0.8918, 0.7887, 0.0572], ["Se", 0.5562, 0.4538, 0.996], ["Se", 0.5589, 0.4561, 0.1206], ["W", 0.892, 0.2892, 0.0568], ["Se", 0.5589, 0.9567, 0.9943], ["Se", 0.5614, 0.9565, 0.1189], ["O", 0.966, 0.3873, 0.6761], ["O", 0.213, 0.5803, 0.6184], ["Ga", 0.6487, 0.6778, 0.6614], ["Ga", 0.2589, 0.9753, 0.3297], ["O", 0.9149, 0.5609, 0.7518], ["O", 0.6104, 0.2285, 0.3455], ["Ga", 0.238, 0.8078, 0.2328], ["Ga", 0.517, 0.272, 0.7468], ["Ga", 0.3624, 0.4491, 0.7628], ["Ga", 0.7, 0.7901, 0.5528], ["Ga", 0.1366, 0.6638, 0.5567], ["O", 0.096, 0.7337, 0.395], ["O", 0.673, 0.1537, 0.4249], ["Ga", 0.1924, 0.6864, 0.3509], ["O", 0.455, 0.4304, 0.407], ["O", 0.8867, 0.8989, 0.5308], ["O", 0.1902, 0.8883, 0.7485], ["O", 0.1127, 0.5239, 0.317], ["O", 0.4425, 0.3765, 0.7186], ["O", 0.9834, 0.039, 0.6312], ["O", 0.6862, 0.94, 0.7939], ["Ga", 0.3934, 0.7227, 0.6197], ["O", 0.2305, 0.1458, 0.8872], ["Ga", 0.2699, 0.0939, 0.4446], ["O", 0.753, 0.9827, 0.5979], ["O", 0.8892, 0.2883, 0.3548], ["O", 0.1191, 0.6355, 0.2168], ["Ga", 0.5641, 0.4461, 0.5497], ["Ga", 0.5107, 0.1103, 0.3964], ["Ga", 0.7859, 0.5775, 0.2902], ["O", 0.2517, 0.8185, 0.303], ["O", 0.1799, 0.6265, 0.7256], ["Ga", 0.1187, 0.213, 0.7284], ["O", 0.156, 0.4052, 0.5082], ["O", 0.663, 0.8705, 0.4897], ["O", 0.6402, 0.6571, 0.4203], ["O", 0.9116, 0.2312, 0.5714], ["Ga", 0.1107, 0.117, 0.3238], ["O", 0.4024, 0.625, 0.4786], ["O", 0.8663, 0.536, 0.6293], ["O", 0.9385, 0.0961, 0.7276], ["O", 0.5196, 0.7658, 0.5689], ["Ga", 0.0731, 0.7072, 0.7288], ["O", 0.341, 0.9681, 0.3888], ["O", 0.7259, 0.2816, 0.6125], ["O", 0.2396, 0.0077, 0.6253], ["O", 0.7213, 0.9642, 0.4014], ["Ga", 0.7145, 0.0509, 0.4668], ["O", 0.2423, 0.1399, 0.377], ["O", 0.4059, 0.1351, 0.5459], ["Ga", 0.9329, 0.0662, 0.5656], ["Ga", 0.1738, 0.131, 0.6177], ["O", 0.1519, 0.9134, 0.2267], ["Ga", 0.9936, 0.8824, 0.2636], ["Ga", 0.1519, 0.4949, 0.6774], ["O", 0.1687, 0.9238, 0.4723], ["O", 0.727, 0.0814, 0.294], ["Ga", 0.5384, 0.0109, 0.682], ["O", 0.9052, 0.1433, 0.4783], ["Ga", 0.3621, 0.9899, 0.5839], ["O", 0.0684, 0.9107, 0.3326], ["O", 0.6017, 0.4549, 0.3103], ["O", 0.931, 0.905, 0.429], ["O", 0.1788, 0.6653, 0.4897], ["Ga", 0.5514, 0.1963, 0.5059], ["Ga", 0.3012, 0.2412, 0.8323], ["O", 0.7195, 0.8284, 0.7014], ["O", 0.3802, 0.1617, 0.7953], ["O", 0.2025, 0.2849, 0.7879], ["O", 0.7691, 0.7356, 0.6091], ["Ga", 0.8191, 0.5017, 0.4765], ["O", 0.4324, 0.8204, 0.6823], ["Ga", 0.278, 0.3215, 0.3914], ["O", 0.0157, 0.0506, 0.2664], ["Ga", 0.4676, 0.7951, 0.5061], ["Ga", 0.0809, 0.3679, 0.3497], ["Ga", 0.742, 0.8322, 0.4328], ["O", 0.9325, 0.3169, 0.2432], ["O", 0.4675, 0.6008, 0.6494], ["Ga", 0.1727, 0.9626, 0.6897], ["Ga", 0.2332, 0.3041, 0.5285], ["Ga", 0.0067, 0.0976, 0.4372], ["O", 0.9881, 0.487, 0.5522], ["O", 0.1738, 0.4075, 0.4093], ["O", 0.6862, 0.5658, 0.8972], ["O", 0.8645, 0.7158, 0.2474], ["O", 0.4573, 0.1858, 0.4471], ["Ga", 0.5027, 0.545, 0.4665], ["Ga", 0.6901, 0.4122, 0.6474], ["O", 0.2713, 0.3166, 0.6071], ["O", 0.6411, 0.4094, 0.7938], ["O", 0.634, 0.6171, 0.5219], ["Ga", 0.6457, 0.7802, 0.7666], ["Ga", 0.0159, 0.5032, 0.2576], ["O", 0.6125, 0.2393, 0.244], ["O", 0.8136, 0.6613, 0.353], ["Ga", 0.7923, 0.0952, 0.7596], ["O", 0.2922, 0.69, 0.4036], ["O", 0.8981, 0.3944, 0.4599], ["Ga", 0.2269, 0.5504, 0.4551], ["Ga", 0.2552, 0.8167, 0.4436], ["O", 0.1951, 0.1324, 0.693], ["O", 0.7181, 0.071, 0.6934], ["Ga", 0.7496, 0.558, 0.7529], ["Ga", 0.9981, 0.8332, 0.506], ["Ga", 0.5155, 0.2663, 0.2975], ["Ga", 0.8549, 0.375, 0.7314], ["O", 0.7042, 0.6671, 0.7926], ["Ga", 0.828, 0.9977, 0.6677], ["O", 0.6585, 0.1189, 0.5205], ["O", 0.8359, 0.2615, 0.7806], ["Ga", 0.8094, 0.0847, 0.3505], ["O", 0.1163, 0.1299, 0.5498], ["O", 0.5451, 0.4095, 0.6164], ["Ga", 0.6058, 0.5157, 0.8382], ["Ga", 0.7013, 0.1176, 0.5872], ["O", 0.4126, 0.9233, 0.2154], ["O", 0.4624, 0.0867, 0.7217], ["O", 0.0336, 0.7585, 0.5637], ["Ga", 0.9644, 0.7774, 0.3904], ["O", 0.7039, 0.5696, 0.6899], ["Ga", 0.7639, 0.2534, 0.2812], ["O", 0.1872, 0.2011, 0.4578], ["Ga", 0.3983, 0.4142, 0.6538], ["O", 0.4282, 0.9103, 0.4752], ["O", 0.5558, 0.0782, 0.8271], ["Ga", 0.9085, 0.3966, 0.6095], ["O", 0.2276, 0.3997, 0.7041], ["O", 0.3052, 0.8075, 0.5784], ["O", 0.901, 0.6822, 0.4661], ["O", 0.3768, 0.844, 0.7946], ["O", 0.5245, 0.0273, 0.6152], ["O", 0.6706, 0.3868, 0.5179], ["O", 0.9826, 0.1223, 0.3698], ["O", 0.1978, 0.3104, 0.3255], ["O", 0.345, 0.126, 0.289], ["Ga", 0.3724, 0.9959, 0.7816], ["O", 0.0232, 0.7869, 0.677], ["O", 0.7261, 0.4418, 0.414], ["O", 0.844, 0.4523, 0.2833], ["O", 0.4237, 0.4318, 0.8284], ["O", 0.412, 0.389, 0.5107], ["O", 0.453, 0.643, 0.7599], ["Ga", 0.9716, 0.3348, 0.511], ["O", 0.6829, 0.3334, 0.7088], ["Ga", 0.9203, 0.7142, 0.6187], ["Ga", 0.6381, 0.5194, 0.3792], ["Ga", 0.3623, 0.7369, 0.7441], ["Ga", 0.7886, 0.3256, 0.3998], ["H", 0.4743, 0.9039, 0.2335], ["H", 0.2188, 0.0094, 0.2286], ["H", 0.967, 0.2583, 0.2334], ["H", 0.5522, 0.1495, 0.2304], ["H", 0.5844, 0.0103, 0.8239], ["H", 0.7601, 0.6578, 0.8957], ["H", 0.6369, 0.1664, 0.8251], ["H", 0.1889, 0.1832, 0.9083]]}, "definitions": "The barrier for holes is the channel's valence edge less the insulator's, and that for electrons is the insulator's conduction edge less the channel's. By our own rule, the glass's valence edge passes over one filled level for every 20 anions, which in oxides usually puts it 0.2 to 0.7 eV under the highest, and with nitrogen can put it further. Its conduction edge passes over up to as many empty levels that are spread over fewer than ten atoms.", "run_times": ["r²SCAN and HSE06 on the channel in our DFT code, 2 runs (3 to 12 atoms): 24 to 45 s each on 16 vCPUs (AMD EPYC, Intel Xeon).", "melt, quench and vibrations of the glass with PET-MAD, 6 runs (125 atoms): 2,142 to 2,286 s each on 4 vCPUs (AMD EPYC).", "r²SCAN relaxation of the glass in our DFT code, 6 runs (125 atoms): 135 to 645 s each on 16 vCPUs (AMD EPYC, Intel Xeon).", "levels of the glass in our DFT code, once with HSE06 and twice with dielectric-dependent PBE0, 6 runs (125 atoms): 434 to 827 s each on 16 vCPUs (AMD EPYC).", "melt and quench of the film with PET-MAD, 16 runs (157 atoms): 2,646 to 3,785 s each on 4 vCPUs (AMD EPYC).", "relaxation of the sheet on the film with PET-MAD and D3, 16 runs (193 atoms): 417 to 870 s each on 4 vCPUs (AMD EPYC).", "r²SCAN+rVV10 relaxation of the stack in our DFT code, 15 runs (193 atoms): 83 to 254 s each on 16 vCPUs (AMD EPYC, Intel Xeon).", "r²SCAN+rVV10 relaxation of the stack in our DFT code, with no result as it stopped with an error, 2 runs: 199 to 214 s each on 16 vCPUs (AMD EPYC)."]}